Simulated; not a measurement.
{"formula": "K4Mg3Cl10", "space_group": "I4/mmm", "property": "orbital make-up of the electronic states", "method": {"name": "r²SCAN+rVV10, with Löwdin's projections of the states", "program": "our DFT code", "known_error": "In our tests on 61 crystals, our DFT code and VASP agreed within 0.05 eV on a centre and 1 point on a share nine times in ten, but another choice of orbitals often changes a share by 10 to 60% of itself, and typically moves a centre by 0.1 eV, or by 0.3 for an early metal's d and 0.7 for a metal's p."}, "notes": ["Our DFT code projects the states on free atoms' orbitals, made orthogonal by Löwdin's method, and our own script averages over energy, so counts and shares are approximate.", "A shell's centre is the mean energy of the middle 80% of its filled states, over all its element's atoms, and its marks are the means around their 10% and 90% points. Its count includes its share of the bonds, so a formally empty shell has one too.", "Energies are from the valence-band top, and states are counted down to −17 eV. A shell may have gaps between its marks, so its centre is a mean and needn't be a level. Weight in a distant band can pull a mark far out, and the centre too.", "The shares of the highest filled and the lowest empty state are means over any states that are degenerate with them. Those within 0.3 eV can differ, since a flatter band nearby can outweigh that state.", "The remaining notes are on the crystal's structure and ground state.", "The gap of a halide in r²SCAN+rVV10 is typically 25 to 35% too narrow, by our tests."], "caution": "Some of these results are doubtful; see the notes after them.", "structure": {"cell": {"a": 4.926, "c": 35.095}, "sites": [["K", "4e", 0, 0, 0.2992], ["K", "4e", 0, 0, 0.4312], ["Mg", "2a", 0, 0, 0], ["Mg", "4e", 0, 0, 0.1423], ["Cl", "4c", 0, 0.5, 0], ["Cl", "4e", 0, 0, 0.0704], ["Cl", "4e", 0, 0, 0.212], ["Cl", "8g", 0, 0.5, 0.1392]], "relaxed_in": "r²SCAN+rVV10", "starting_structure": "a calculated one from the Alexandria database"}, "values": {"filled_shells": {"K 3p": {"electrons_per_atom": 6.0, "centre_eV": -11.53, "lower_mark_eV": -11.6, "upper_mark_eV": -11.4}, "Cl 3p": {"electrons_per_atom": 5.8, "centre_eV": -1.41, "lower_mark_eV": -3.0, "upper_mark_eV": -0.4}}, "shares_within_0.3_eV_of_the_valence_band_top_percent": {"Cl 3p": 99, "the rest": 1}, "shares_within_0.3_eV_of_the_conduction_band_bottom_percent": {"Cl 3p": 3, "the rest": 97}, "shares_of_the_highest_filled_state_percent": {"Cl 3p": 100}, "shares_of_the_lowest_empty_state_percent": {"Cl 3p": 1, "the rest": 99}}, "ground_state": {"method": "r²SCAN+rVV10", "program": "our DFT code", "energy_above_hull_meV_per_atom": 18, "magnetic_order": "none"}, "notes_on_the_results": {"notes": ["The highest energy at which K 3p holds most of the states is −11.37 eV, and the next band begins 6.70 eV above that.", "The rest of the states lies in shells that aren't named, such as most elements' outer s, or in no orbital, as between the atoms. At the conduction-band bottom it is so large that the named shells are a poor description. Most metals' empty p shells aren't projected on, so their neighbours' counts and shares take in part of that weight."]}, "run_times": {"this_property": ["Our DFT code, r²SCAN+rVV10 single point with density of states (17 atoms, 5×5×5 k-mesh, 12×12×12 k-mesh for the density of states): 65 s on 16 vCPUs (Intel Xeon)."]}}